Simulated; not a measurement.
{"subject": "Segregation of Mo to the coincidence interface of Ir(111) with Al-terminated α-Al2O3(0001)", "series": ["Guests at the coincidence interface of Ir(111) with Al-terminated α-Al2O3(0001), in which the guest changes", "Mo at the interfaces of Ir (fcc), in which the other material or the faces that meet changes"], "method": "Plane-wave PAW r²SCAN, at a cutoff of 570 eV, with no spin–orbit coupling, zero-point energy or entropy. The periodic cell has 152 sites and one guest for every 0.77 nm² of the interface, 9.4 Å from its images. Its size is fixed, and its second interface, whose atoms are held, is 13.1 Å away across the Ir. The learned potential PET-MAD proposed forms at the interface from 19 starts. r²SCAN relaxed 4 of those forms, mostly the likeliest to be lowest. The perfect crystal, in a cell of 108 sites, was searched likewise. The starts had the guest both on sites and in holes, and an atom that it replaces goes to the perfect crystal. A guest beside a vacancy wasn't tried, and a large one may lie lower there. Nor was it tried on the sites of the Al2O3 or inside that, where it may lie lower. Relaxations ran to 0.015 eV/Å, looser than the program's default, on 6 k-points with a Gaussian smearing of 0.25 eV. Each energy is a single point on 36 k-points, at a smearing of 0.15 eV, with a search for lower electronic states, extrapolated to no smearing. In those the program solves a few k-points and interpolates to the rest, which isn't its default, and the search's trials take a coarser mesh. The other cells' meshes are about as dense. The other methods are such single points on r²SCAN's lowest structures, scaled to their own volume of Ir: PBEsol (510 eV, lengths × 0.9959) and RPBE (510 eV, lengths × 1.011). Neighbours are an element's atoms up to 1.25 times as far as its nearest. A segregation energy is a form's energy less that of the guest's lowest form in the perfect crystal, so a negative one means that the interface binds it. Whether the guest would dissolve or precipitate isn't tested.", "known_errors": "In our tests on 6 cases at interfaces, twice the area moved the lowest segregation energy by 0.04 eV on average (8% of the mean size, and at most 0.11 eV), and the change in the work of separation by 0.07 eV on average (8% of the mean size, and at most 0.18 eV). Harder searches on other potentials found a form over 0.05 eV lower, in the bulk or at the interface, in none of 20 random cases, and on the faces in 4 of 20. None of those tests had a compound wire or SiO2. ", "lab_check": "Too few measurements could be compared to pass or fail our segregation energies at interfaces. Against the only one, a loosely measured enthalpy at Al's interface with Al₂O₃, r²SCAN bound the guest too weakly, by 57% of the measured size.", "clean_interface": {"method": "r²SCAN", "surface_cells_of_wire_and_partner": [3, 1], "angle_between_their_shortest_lattice_vectors_deg": 30.0, "wire_strain_percent": 0, "partner_principal_strains_percent": [-1.1, -1.1], "wire_thickness_A": 13.1, "partner_thickness_A": 9.6, "wire_atoms_in_a_full_layer": 12, "wire_atoms_added_at_the_interface": 0, "wires_outer_layers": [{"atoms": 12, "spacing_from_the_partners_first_layer_A": 2.04}], "pairs_across_the_interface": {"Ir-Al": {"shortest_A": 2.61, "within_3.14_A": {"pairs_per_nm2": 15.6, "mean_A": 2.61}}, "Ir-O": {"shortest_A": 2.55}}, "work_of_separation_J_m2": 1.23, "work_of_parting_one_layer_within_the_wire_J_m2": 4.98, "found_by": "learned potentials' searches over translations and the number of the wire's atoms, with the lowest forms relaxed in r²SCAN. The orientation and termination were chosen, and the interface was kept sharp.", "works_between_the_materials": "They're of this form in a slab with the oxide's far face bare, since a second interface raises them."}, "in_the_perfect_crystal": [{"form": "in place of Ir", "r²SCAN": {"site_without_the_guest": {"neighbours": "12 Ir at a mean 2.72 Å", "Voronoi_volume_A3": 14.2}, "guest_to_neighbours_A": {"Ir": [2.7, 2.7, 2.7, 2.7, 2.7, 2.7, 2.7, 2.7, 2.7, 2.7, 2.7, 2.7]}, "guest_Voronoi_volume_A3": 14.0, "largest_move_of_the_host_A": 0.03, "guest_Bader_charge_e": 1.23}}], "at_the_interface": [{"form": "in place of Ir, 3.2 Å from the plane (the tightest site)", "such_places_per_nm2": 5.21, "r²SCAN": {"site_without_the_guest": {"neighbours": "12 Ir at a mean 2.71 Å", "Voronoi_volume_A3": 14.0}, "guest_to_neighbours_A": {"Ir": [2.65, 2.65, 2.65, 2.69, 2.69, 2.69, 2.69, 2.7, 2.7, 2.72, 2.72, 2.73]}, "guest_Voronoi_volume_A3": 13.8, "largest_move_of_the_host_A": 0.03, "guest_Bader_charge_e": 1.27, "segregation_energy_eV": -0.37}}, {"form": "in place of Ir, 3.2 Å from the plane", "such_places_per_nm2": 5.21, "r²SCAN": {"site_without_the_guest": {"neighbours": "12 Ir at a mean 2.72 Å", "Voronoi_volume_A3": 14.2}, "guest_to_neighbours_A": {"Ir": [2.68, 2.68, 2.68, 2.69, 2.69, 2.69, 2.69, 2.69, 2.7, 2.74, 2.75, 2.75]}, "guest_Voronoi_volume_A3": 14.0, "largest_move_of_the_host_A": 0.03, "guest_Bader_charge_e": 1.28, "segregation_energy_eV": -0.35}}, {"form": "in place of Ir, 3.2 Å from the plane", "such_places_per_nm2": 5.21, "r²SCAN": {"site_without_the_guest": {"neighbours": "12 Ir at a mean 2.71 Å", "Voronoi_volume_A3": 14.0}, "guest_to_neighbours_A": {"Ir": [2.65, 2.66, 2.66, 2.69, 2.69, 2.69, 2.69, 2.69, 2.7, 2.72, 2.72, 2.73]}, "guest_Voronoi_volume_A3": 13.8, "largest_move_of_the_host_A": 0.03, "guest_Bader_charge_e": 1.27, "segregation_energy_eV": -0.34}}, {"form": "in place of Ir, 1.0 Å from the plane (the roomiest site)", "such_places_per_nm2": 15.62, "r²SCAN": {"site_without_the_guest": {"neighbours": "1 O at a mean 2.55 Å, 1 Al at a mean 2.61 Å and 9 Ir at a mean 2.72 Å", "Voronoi_volume_A3": 14.5}, "guest_to_neighbours_A": {"O": [2.37], "Ir": [2.62, 2.63, 2.65, 2.66, 2.68, 2.68, 2.69, 2.81, 2.82], "Al": [2.73]}, "guest_Voronoi_volume_A3": 14.0, "largest_move_of_the_host_A": 0.17, "guest_Bader_charge_e": 1.2, "segregation_energy_eV": 0.43}}], "lowest_form": {"segregation_energy_eV": {"r²SCAN": -0.37, "PBEsol": -0.35, "RPBE": -0.33}, "agreement": "The methods agree on the sign. In r²SCAN, PBEsol and RPBE the interface binds the guest. They span 0.04 eV, or 11% of the largest."}, "cohesion": {"method": "The cell is parted between its two materials by 13 Å of vacuum, with a dipole correction, and relaxed. The change in the work of separation is the guest's energy on the faces less that in its lowest form at the interface (Rice and Wang's measure), so a positive one strengthens it and a negative one embrittles it. This is ideal brittle parting, with no plasticity, and it matters only as far as the guest gathers there. r²SCAN relaxed 1 of the potential's forms on the faces. The two materials stay joined at the cell's second interface.", "lab_check": "This sort missed its lab check, of the sign of a guest's effect on adhesion. With the guest in the lowest form that counted on either face, r²SCAN (in some cases r²SCAN+rVV10) had the right sign in 12 of 13 cases where it lowers a measured adhesion, and in 6 of 11 where it raises one (3 of 11 before we found values on oxides' faces unsound, and stopped counting them). With the guest kept on the wire's face those were 9 of 13 and 9 of 11. Most of the measurements are loose, and a bare face can be far more reactive than a real one.", "with_the_guest_on_the_face_of_the_wire": {"form": "in place of Ir, 2.1 Å beneath the outermost plane of the face of Ir", "r²SCAN": {"site_without_the_guest": {"neighbours": "12 Ir at a mean 2.71 Å", "Voronoi_volume_A3": 14.0}, "guest_to_neighbours_A": {"Ir": [2.62, 2.62, 2.62, 2.69, 2.69, 2.7, 2.7, 2.7, 2.7, 2.76, 2.76, 2.76]}, "guest_Voronoi_volume_A3": 13.8, "largest_move_of_the_host_A": 0.03, "guest_Bader_charge_e": 1.28, "change_in_work_function_eV": -0.07, "segregation_energy_eV": -0.33}, "change_in_work_of_separation_eV_per_guest": {"r²SCAN": 0.04, "PBEsol": 0.06, "RPBE": 0.04}, "at_this_coverage": {"r²SCAN": {"J_m2": 0.01, "percent_of_the_clean_work": 0.7}}, "agreement": "In PBEsol it raises the work of this parting, which may not be the easiest. In r²SCAN and RPBE the value is within 0.05 eV of zero. They span 0.02 eV, or 33% of the largest."}, "with_the_guest_on_the_face_of_the_other_material": "No value is given. In this cell a guest there can trade electrons with the wire, through the second interface, which it couldn't once they were parted. "}, "structure": {"about": "The lowest form at the interface, relaxed in r²SCAN, in Å, from the guest outwards. The interface is normal to z.", "cell": [[8.156, 4.709, 0.0], [-8.156, 4.709, 0.0], [0.0, 0.0, 22.631]], "atoms": "Mo 0.00 0.00 0.00; Ir 1.30 -0.82 2.16; Ir 0.06 1.54 2.16; Ir -1.37 -0.72 2.16; Ir 1.35 -2.33 -0.05; Ir -2.69 0.00 -0.05; Ir 1.34 2.33 -0.05; Ir -1.35 -2.33 -0.02; Ir -1.35 2.34 -0.02; Ir 2.70 0.00 -0.02; Ir 1.35 0.78 -2.23; Ir 0.00 -1.56 -2.23; Ir -1.35 0.78 -2.23; Ir 2.72 1.63 2.16; Ir 0.05 -3.17 2.17; Ir -2.77 1.54 2.16; Ir 2.72 -1.57 -2.24; Ir 0.00 3.14 -2.24; Ir -2.72 -1.57 -2.24; Ir 1.31 3.90 2.16; Ir 2.72 -3.09 2.16; Ir -4.04 -0.82 2.16; Ir 0.00 -4.71 -0.05; Ir -4.08 2.35 -0.05; Ir 4.08 2.35 -0.05; Ir 4.08 0.78 -2.23; Ir -2.72 3.14 -2.23; Ir -1.36 -3.92 -2.23; Ir 2.72 3.14 -2.23; Ir 1.36 -3.92 -2.23; Ir -4.08 0.78 -2.23; Ir 4.13 -0.82 2.16; Ir 1.36 -0.79 -4.47; Ir 0.00 1.57 -4.47; Ir -1.36 -0.78 -4.47; O 1.27 -0.79 4.70; O 0.05 1.50 4.70; O -1.32 -0.71 4.70; Al 2.72 0.00 4.20; Al -1.37 2.36 4.20; Al -1.36 -2.36 4.20; Ir -5.44 0.00 -0.01; Ir 5.44 0.00 -0.05; Ir 2.73 1.58 -4.50; Ir -2.73 1.57 -4.50; Ir 0.00 -3.15 -4.50; O 0.06 -3.21 4.71; O 2.75 1.66 4.71; O -2.81 1.56 4.71; Al 0.00 0.00 5.87; Ir 5.38 1.54 2.16; Ir 2.71 -3.14 -4.48; Ir 1.36 3.92 -4.48; Ir 4.07 -0.78 -4.48; Ir -4.08 -0.78 -4.48; Ir -1.36 3.92 -4.48; Ir -2.72 -3.14 -4.48; Al 1.36 -2.35 5.61; Al 1.36 2.35 5.61; Al -2.72 0.00 5.61; O 2.75 -3.05 4.70; O -4.02 -0.86 4.70; O 1.27 3.91 4.70; O 4.13 -0.86 4.71; Ir 0.00 0.00 -6.65; Al -5.44 0.00 4.20; O 0.10 -1.62 6.86; O 1.35 0.89 6.86; O -1.45 0.72 6.86; Ir 6.80 -0.72 2.16; Ir 2.71 0.00 -6.67; Ir -1.36 2.35 -6.67; Ir -1.36 -2.35 -6.67; Ir 1.36 2.35 -6.70; Ir 1.36 -2.35 -6.70; Ir -2.72 0.00 -6.70; O 5.34 1.56 4.71; O 2.63 -1.63 6.86; O 0.10 3.09 6.86; O -2.73 -1.46 6.86; Al 4.08 2.35 5.88; Al -4.08 2.35 5.88; Al 5.44 0.00 5.61; O 1.35 -3.82 6.86; O 2.63 3.08 6.86; O -3.98 0.73 6.86; O 4.17 0.74 6.86; Ir 4.07 -2.35 -6.66; Ir 0.00 4.70 -6.66; Ir -4.08 -2.35 -6.66; Al 2.72 0.00 7.71; Al -1.36 -2.35 7.71; Al -1.36 2.35 7.71; O 6.83 -0.70 4.71; Ir -5.44 0.00 -6.66; Ir 5.44 0.00 -6.70; Al 1.36 -2.35 8.20; Al 1.36 2.35 8.20; Al -2.72 0.00 8.20; O 5.43 -1.46 6.86; Ir 1.36 0.72 -8.88; Ir -0.06 -1.54 -8.88; Ir -1.30 0.81 -8.88; O 1.45 -0.72 9.05; O -0.10 1.62 9.05; O -1.35 -0.89 9.05; Ir 2.77 -1.54 -8.88; Ir -0.06 3.17 -8.88; Ir -2.72 -1.63 -8.88; Al -5.44 0.00 7.71; O 2.72 1.46 9.05; O -0.10 -3.09 9.05; O -2.63 1.63 9.05; O 6.70 0.73 6.86; Ir 4.02 0.82 -8.88; Ir -2.72 3.07 -8.88; Ir -1.30 -3.89 -8.88; Ir -4.13 0.82 -8.88; Al 5.44 0.00 8.20; O 3.98 -0.74 9.05; O -1.35 3.82 9.05; O -2.63 -3.08 9.05; O -4.18 -0.74 9.05; Al 0.00 0.00 10.03; Al 8.16 0.00 5.88; Ir -5.38 -1.54 -8.88; Al 2.72 0.00 10.30; Al -1.36 2.35 10.30; Al -1.36 -2.35 10.30; O -5.43 1.46 9.05; Al 4.08 2.35 10.03; Al 4.08 -2.35 10.03; Ir -6.80 0.72 -8.88; Al 1.36 -2.35 -10.91; Al 1.36 2.35 -10.91; Al -2.72 0.00 -10.91; O -6.71 -0.72 9.05; O 1.32 0.70 11.20; O -0.05 -1.50 11.20; O -1.27 0.79 11.20; Al -5.44 0.00 10.30; O 2.81 -1.56 11.20; O -0.05 3.21 11.20; O -2.76 -1.65 11.20; O 4.02 0.86 11.20; O -1.27 -3.91 11.20; O -2.76 3.06 11.20; O -4.13 0.86 11.20; Al 5.44 0.00 -10.91; O -5.35 -1.56 11.20; Al 8.15 0.00 10.03; O -6.83 0.70 11.20"}, "run_times": ["relaxations with the learned potential PET-MAD, which propose the guest's sites, 3 runs (108 to 152 atoms): 116 to 180 s each on 16 vCPUs (AMD EPYC).", "r²SCAN relaxation, 10 runs (108 to 152 atoms): 135 to 857 s each on 8 vCPUs (AMD EPYC, Intel Xeon).", "r²SCAN single point, with a search for lower electronic states, in the DFT code, 8 runs (108 to 152 atoms): 302 to 1,576 s each on 16 vCPUs (AMD EPYC, Intel Xeon).", "PBEsol stresses of the perfect crystal, for its lattice, in the DFT code (1 atoms): 5 s on 16 vCPUs (AMD EPYC).", "PBEsol single point, with a search for lower electronic states, in the DFT code, 4 runs (108 to 152 atoms): 203 to 1,016 s each on 16 vCPUs (AMD EPYC, Intel Xeon 6975P-C).", "PBEsol single point, with a search for lower electronic states, in the DFT code, 2 runs (108 to 152 atoms): 22 to 34 s each on one H200.", "RPBE stresses of the perfect crystal, for its lattice, in the DFT code (1 atoms): 5 s on 16 vCPUs (AMD EPYC).", "RPBE single point, with a search for lower electronic states, in the DFT code, 4 runs (108 to 152 atoms): 473 to 1,757 s each on 16 vCPUs (AMD EPYC, Intel Xeon).", "RPBE single point, with a search for lower electronic states, in the DFT code (108 atoms): 30 s on one H100.", "r²SCAN relaxation, 3 runs (152 atoms): 748 to 998 s each on 16 vCPUs (Intel Xeon).", "r²SCAN single point, with a search for lower electronic states, in the DFT code (152 atoms): 72 s on one H200.", "RPBE single point, with a search for lower electronic states, in the DFT code (152 atoms): 35 s on one H200."]}